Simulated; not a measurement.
{"title": "BH₂* → BH* + H*, at neighbouring atoms of two dimers in one row (Ge–BH₂ and Ge–H) on Ge(001)-2×1", "sort": "decomposition of an adsorbed fragment", "process": "epitaxy on Ge from the vapour, or its doping, pretreatment or contamination", "equation": "BH₂* → BH* + H*", "surface": "Ge(001)-2×1: rows of dimers, eight to a cell. It is clean but for the reacting site. The site is neighbouring atoms of two dimers in one row (Ge and Ge), of which the first bears BH₂ and the second H. In the equation, * marks a group on the surface.", "series": [{"series": "decomposition of an adsorbed fragment, as the site changes (reaction: BH₂* → BH* + H*; crystal: Ge; face: (001)-2×1; cover of the other sites: none; other atom's group: H)", "what_changes": "the site", "here": "at neighbouring atoms of two dimers in one row (Ge–BH₂ and Ge–H)"}, {"series": "decomposition of an adsorbed fragment, as the crystal changes (reaction: BH₂* → BH* + H*; face: (001)-2×1; cover of the other sites: none; site: neighbouring atoms of two dimers in one row; other atom's group: H)", "what_changes": "the crystal", "here": "Ge, at neighbouring atoms of two dimers in one row (Ge–BH₂ and Ge–H)"}, {"series": "decomposition of an adsorbed fragment, as the reaction changes (crystal: Ge; face: (001)-2×1; cover of the other sites: none; site: neighbouring atoms of two dimers in one row; other atom's group: H)", "what_changes": "the reaction", "here": "BH₂* → BH* + H*, at neighbouring atoms of two dimers in one row (Ge–BH₂ and Ge–H)"}], "method": {"slab": "The slab has 7 atomic layers, and was built at the bulk's r²SCAN+rVV10 lattice constants. Its lowest two layers are held, as is the underside's ending of H. The top's reconstruction and cover were chosen, and weren't tested against others. For this record DFT relaxed all but the 64 held atoms of the slab's 148 (BGe₁₁₂H₃₅), in a periodic cell of 16.00 by 16.00 Å at 90° (2.56 nm²) that is 25 Å high.", "dft": "Plane-wave PAW DFT in our DFT code, with a cutoff of 510 eV (around which the plane waves fade out), the single k-point (0.25, 0.25), Gaussian smearing of 0.02 eV and a dipole correction. Structures were converged on r²SCAN+rVV10's own forces, to 0.03 eV/Å unless a doubt says otherwise, by our optimiser, in which a learned potential only chooses the next point. Each energy is then a single point with a search for lower electronic states, magnetic ones included. The values in HSE06-D3(BJ), rev-vdW-DF2 and RPBE are such single points on r²SCAN+rVV10's structures, and not those methods' own minima or saddles. RPBE has no dispersion term, so can put a state that dispersion binds, as it does a large adsorbed molecule, far too high.", "search": "Paths were searched with the potential PET-MAD (PET-MAD-S 1.6, learned from r²SCAN without spin), with D3(BJ) added. From 7 choices of reacting atoms it relaxed 129 poses with the bonds half made, tried to climb from 18 of them to saddles, and drove the bonds from 26 other starts, and found 5 paths, repeats included. The choices were of these sorts: the group's H moves to a surface Ge atom that is bonded to its site, and its B atom bonds to a surface Ge atom that is bonded to its site; the group's H moves to a surface Ge atom that is bonded to its site, and its B atom bonds to a surface Ge atom that is two bonds from its site; the group's H moves to a surface Ge atom that is two bonds from its site, and its B atom bonds to a surface Ge atom that is bonded to its site; the group's H moves to a surface Ge atom that is three or more bonds from its site, and its B atom bonds to a surface Ge atom that is bonded to its site; the group's H moves to a surface Ge atom that is three or more bonds from its site, and its B atom bonds to a surface Ge atom that is two bonds from its site. 5 of the lowest paths were then tried in DFT. The record gives one that runs downhill from the gas if there is one, and otherwise the lowest, preferring those without side reactions. Each saddle has a negative curvature in DFT, and was followed down on both sides. A lower path, or another reaction altogether, may exist.", "zero_point_terms": "They are harmonic, from the vibrations of 9 atoms at and around the reacting bonds, with all the others held. Each is for r²SCAN+rVV10's own states, and needn't suit a method whose value is between others.", "warnings": "The optimiser's points go through the program's interface for dynamics, which can warn of a trajectory's energy whenever the search jumps to an unrelated structure. A real change of electronic state at a given structure shows against its single point, and is then listed as a doubt."}, "known_errors": ["This sort of step missed our check against measurements. Against a barrier that we estimated from the measured lifetime of SiH₃ on Si(001) and an assumed prefactor, with zero-point terms added and the lowest of our mechanisms, r²SCAN+rVV10 was 0.34 eV too low (36% of its size). On the same structures the error was 0.34 eV (37%) in HSE06-D3(BJ), 0.53 eV (56%) in rev-vdW-DF2, 0.40 eV (43%) in RPBE.", "In 94 random steps of this kind, a second search with two to four times the tries found a path more than 0.1 eV lower, or one with no barrier, in 6, where barriers averaged 1.0 eV. Six slower ones hadn't ended, and neither search can find a mechanism that wasn't among its routes.", "On our structures, mostly of non-metals, VASP's single points repeated 133 of r²SCAN+rVV10's barriers to 0.008 eV on average (1% of their mean size), and 159 reaction energies to 0.012 eV (1%). A finer k-mesh moved such values by under 0.01 eV on average (under 1%), and by 0.17 eV at most.", "Energies are electronic ones, extrapolated to no smearing, with no zero-point, thermal or entropy terms and no spin–orbit coupling. They hold for this slab and coverage, and the slab's size wasn't varied for this case."], "doubts": ["Some of these results are doubtful; see the notes after them."], "reacting_bonds": {"site_and_mechanism": "the group's H moves to a surface Ge atom that is bonded to its site, and its B atom bonds to a surface Ge atom that is bonded to its site", "bonds_to_form": ["H148–Ge12", "B146–Ge12"], "bonds_to_break": ["B146–H148"], "bonds_free_to_break_or_stay": ["Ge11–Ge12"]}, "outcome": "One saddle was found on the path.", "values": [{"quantity": "barrier, with further reactions", "definition": "The energy of the saddle less that of the path's start. It isn't that of the equation as written, since other bonds have changed too (in the saddle, Ge27–B146 parted; in the path's start, Ge27–B146 parted).", "eV": {"r²SCAN+rVV10": 1.38, "HSE06-D3(BJ)": 1.39, "rev-vdW-DF2": 1.38, "RPBE": 1.4}, "agreement": "The slab's 3 methods with dispersion span 0.01 eV, or 1% of r²SCAN+rVV10's value.", "zero_point_term_to_add_eV": {"r²SCAN+rVV10": -0.1}}, {"quantity": "reverse barrier, with further reactions", "definition": "The energy of the saddle less that of the path's end. It isn't that of the equation as written, since other bonds have changed too (in the saddle, Ge27–B146 parted; in the path's end, Ge27–B146 parted).", "eV": {"r²SCAN+rVV10": 0.58, "HSE06-D3(BJ)": 0.59, "rev-vdW-DF2": 0.52, "RPBE": 0.51}, "agreement": "The slab's 3 methods with dispersion span 0.07 eV, or 12% of r²SCAN+rVV10's value.", "zero_point_term_to_add_eV": {"r²SCAN+rVV10": -0.05}}, {"quantity": "reaction energy, with further reactions", "definition": "The energy of the path's end less that of the surface before the step. It's negative where the step releases energy. The product is the minimum in which this path ends, and may not be the lowest. It isn't that of the equation as written, since other bonds have changed too (in the path's end, Ge27–B146 parted).", "eV": {"r²SCAN+rVV10": 0.29, "HSE06-D3(BJ)": 0.34, "rev-vdW-DF2": 0.38, "RPBE": 0.39}, "agreement": "The slab's 3 methods with dispersion agree on the sign, and span 0.09 eV, or 31% of r²SCAN+rVV10's value. RPBE, without dispersion, has the same sign as r²SCAN+rVV10.", "zero_point_term_to_add_eV": {"r²SCAN+rVV10": -0.05}}], "notes": ["No rate is given, since the barrier or the vibrations that were calculated don't support one."], "states": {"about": "All of these are r²SCAN+rVV10's, unless a key names another method. An atom's number is its place in the cell, and a bonded neighbour is any atom within about 1.3 times the sum of the covalent radii, which at a saddle can be a mere contact. Energies count from the surface before the step, with any arriving gas far away. An imaginary wavenumber is from DFT's curvature along a direction that the optimiser's model gave, so its size is a lower limit. Stiff vibrations are the harmonic ones above 1300 cm⁻¹, of the atoms around the reacting bonds alone. Bader's charges are left out where their basins were doubtful, and on a slab with covalent bonds between like atoms, where their signs can mislead. Löwdin's are on another scale, and are too positive by the electrons that their orbitals miss, as their mean shows. A slab's gap and edges are those of the whole thin slab at its k-points, surface states and underside included, so they aren't the material's own. Those points omit Γ, so they can overstate even the slab's gap, and serve only to compare states. The dipole is the whole cell's, and is positive where its positive end is on top.", "in_order": [{"state": "the surface before the step", "is": "a minimum", "energy_eV": 0.0, "lengths_Å": {"H148–Ge12": 4.33, "B146–Ge12": 4.06, "B146–H148": 1.19, "Ge11–Ge12": 2.48}, "stiff_vibrations_per_cm": [2541, 2675], "bonded_neighbours_Å": {"Ge11": "B146 1.98, Ge23 2.43, Ge12 2.48, Ge27 2.72", "Ge12": "Ge28 2.43, Ge24 2.43, Ge11 2.48", "B146": "H148 1.19, H147 1.20, Ge11 1.98, Ge27 2.32", "H148": "B146 1.19"}, "loewdin_charges_e": {"Ge11": 0.25, "Ge12": 0.17, "B146": -0.43, "H148": 0.08, "mean of all atoms": 0.03}, "gap_eV": {"r²SCAN+rVV10": 0.67, "HSE06-D3(BJ)": 0.99}, "band_edges_from_the_vacuum_eV": {"r²SCAN+rVV10": {"highest_filled": -5.19, "lowest_empty": -4.52}, "HSE06-D3(BJ)": {"highest_filled": -5.29, "lowest_empty": -4.3}}, "dipole_e_Å": -0.2}, {"state": "the path's start", "is": "a minimum", "energy_eV": -0.52, "lengths_Å": {"H148–Ge12": 2.69, "B146–Ge12": 2.07, "B146–H148": 1.2, "Ge11–Ge12": 2.98}, "stiff_vibrations_per_cm": [2494, 2589], "bonded_neighbours_Å": {"Ge11": "B146 2.03, Ge23 2.43, Ge27 2.43, Ge12 2.98", "Ge12": "B146 2.07, Ge24 2.42, Ge28 2.43, Ge11 2.98", "B146": "H147 1.20, H148 1.20, Ge11 2.03, Ge12 2.07", "H148": "B146 1.20"}, "loewdin_charges_e": {"Ge11": 0.35, "Ge12": 0.35, "B146": -0.6, "H148": 0.09, "mean of all atoms": 0.03}, "gap_eV": {"r²SCAN+rVV10": 0.61, "HSE06-D3(BJ)": 0.88}, "dipole_e_Å": -0.29, "other_bonds_since_the_reactants": "Ge27–B146 parted"}, {"state": "the saddle", "is": "a saddle", "energy_eV": 0.87, "lengths_Å": {"H148–Ge12": 1.6, "B146–Ge12": 2.12, "B146–H148": 2.01, "Ge11–Ge12": 3.08}, "angles_deg": {"B146–H148–Ge12": 71, "Ge11–Ge12–H148": 94, "H148–B146–Ge12": 45, "Ge11–Ge12–B146": 39}, "imaginary_wavenumber_per_cm": 571, "stiff_vibrations_per_cm": [1799, 2695], "bonded_neighbours_Å": {"Ge11": "B146 1.94, Ge27 2.44, Ge23 2.50", "Ge12": "H148 1.60, B146 2.12, Ge24 2.45, Ge28 2.47", "B146": "H147 1.18, Ge11 1.94, Ge12 2.12", "H148": "Ge12 1.60"}, "loewdin_charges_e": {"Ge11": 0.28, "Ge12": 0.19, "B146": -0.25, "H148": 0.04, "mean of all atoms": 0.03}, "gap_eV": {"r²SCAN+rVV10": 0.74, "HSE06-D3(BJ)": 1.09}, "dipole_e_Å": -0.08, "other_bonds_since_the_reactants": "Ge27–B146 parted"}, {"state": "the path's end", "is": "a minimum", "energy_eV": 0.29, "lengths_Å": {"H148–Ge12": 1.54, "B146–Ge12": 2.04, "B146–H148": 2.99, "Ge11–Ge12": 3.41}, "stiff_vibrations_per_cm": [2019, 2626], "bonded_neighbours_Å": {"Ge11": "B146 2.00, Ge23 2.41, Ge27 2.42", "Ge12": "H148 1.54, B146 2.04, Ge24 2.46, Ge28 2.47", "B146": "H147 1.19, Ge11 2.00, Ge12 2.04", "H148": "Ge12 1.54"}, "loewdin_charges_e": {"Ge11": 0.33, "Ge12": 0.19, "B146": -0.27, "H148": -0.03, "mean of all atoms": 0.03}, "gap_eV": {"r²SCAN+rVV10": 0.72, "HSE06-D3(BJ)": 1.06}, "dipole_e_Å": -0.14, "other_bonds_since_the_reactants": "Ge27–B146 parted"}]}, "structures": {"about": "Positions in Å of the reacting groups and the atoms that hold them, with the vacuum along +z. The slab is periodic in its plane, so two bonded atoms may be printed a cell apart. The minima and saddles are r²SCAN+rVV10's.", "the path's start": "Ge11 8.54 8.03 15.28; Ge12 11.51 8.03 15.13; Ge23 8.02 5.99 14.06; Ge24 11.96 5.89 14.09; Ge27 8.04 10.08 14.08; Ge28 11.96 10.18 14.10; B146 10.06 8.00 16.62; H147 10.14 6.93 17.17; H148 10.12 9.05 17.20", "the saddle": "Ge11 8.43 8.13 15.30; Ge12 11.50 7.94 15.17; Ge23 8.12 6.00 14.03; Ge24 11.97 5.78 14.11; Ge27 8.09 10.18 14.02; Ge28 11.83 10.15 14.13; B146 9.86 7.35 16.36; H147 9.98 6.48 17.15; H148 11.69 8.07 16.75", "the path's end": "Ge11 8.55 8.01 15.10; Ge12 11.94 8.02 15.40; Ge23 8.03 5.93 14.01; Ge24 11.95 5.92 14.10; Ge27 8.05 10.13 14.04; Ge28 11.94 10.13 14.13; B146 10.13 7.95 16.32; H147 10.01 7.86 17.50; H148 13.11 7.98 16.41"}, "notes_on_the_results": {"doubts": ["As relaxed, the path's start differs from the surface as it was built and described: it has gained 1 Ge–B bond.", "By the path's start, Ge27–B146 parted too. The equation doesn't show that, and the energies include it.", "The barrier counts from the path's start, in which a bond has already changed, and which lies 0.52 eV below the surface from which the reaction energy counts."]}, "run_times": ["relaxations with the learned potential PET-MAD and D3(BJ) (148 atoms): 104 s on 8 vCPUs (Intel Xeon).", "r²SCAN+rVV10 relaxation in our DFT code, with the learned potential PET-MAD choosing the steps, 11 runs (148 to 150 atoms): 139 to 1,323 s each on 16 vCPUs (AMD EPYC, Intel Xeon).", "r²SCAN+rVV10 single point in our DFT code, with a search for lower electronic states, 11 runs (148 atoms): 218 to 1,618 s each on 16 vCPUs (AMD EPYC, Intel Xeon, Intel Xeon 6975P-C).", "search for the step's paths with the learned potential PET-MAD and D3(BJ) (148 atoms): 4,687 s on 16 vCPUs (Intel Xeon).", "r²SCAN+rVV10 search for saddles and their ends in our DFT code, with the learned potential PET-MAD choosing the steps (148 atoms): 8,250 s on 16 vCPUs (AMD EPYC 9755).", "rev-vdW-DF2 single point in our DFT code, with a search for lower electronic states (148 atoms): 601 s on 16 vCPUs (Intel Xeon).", "RPBE single point in our DFT code, with a search for lower electronic states (148 atoms): 233 s on 16 vCPUs (AMD EPYC).", "a run of our DFT code that needed more memory, 2 runs (148 atoms): 471 to 500 s each on 16 vCPUs (AMD EPYC).", "HSE06-D3(BJ) single point in our DFT code, with a search for lower electronic states (148 atoms): 2,639 s on 32 vCPUs (Intel Xeon).", "rev-vdW-DF2 single points on 3 structures in our DFT code, with a search for lower electronic states (148 atoms): 519 s on 16 vCPUs (AMD EPYC).", "RPBE single points on 3 structures in our DFT code, with a search for lower electronic states (148 atoms): 1,430 s on 16 vCPUs (Intel Xeon).", "HSE06-D3(BJ) single points on 3 structures in our DFT code, with a search for lower electronic states (148 atoms): 3,721 s on 32 vCPUs (Intel Xeon).", "r²SCAN+rVV10 force constants by finite differences in our DFT code, 4 runs (148 atoms): 1,167 to 2,482 s each on 16 vCPUs (AMD EPYC, Intel Xeon).", "search for the lowest product with the learned potential PET-MAD and D3(BJ) (148 atoms): 318 s on 16 vCPUs (Intel Xeon)."]}